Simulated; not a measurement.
{"formula": "La2RhSn6", "space_group": "Amm2", "property": "relaxed structure and formation energy", "method": {"name": "r²SCAN", "program": "dft", "known_error": "On alloys and other crystals with few anions or none in our tests, it missed measured formation enthalpies by 0.05 eV per atom and volumes by 1.5% on average. Its competing phases and elements may have used any of our builds. Put on one zero, their energies agreed within 0.13 meV per atom in nine of ten, but about one magnetic run in fifty ended in another state."}, "notes": ["A learned potential took the relaxation's first steps, and DFT finished it. No distortion of lower symmetry was looked for, except any that an order of spins or orbitals brings, so the crystal may be unstable against one.", "The values with spin–orbit coupling rest on a further run, with no atom moved. All the others leave it out.", "The hull is built from a list of measured and predicted phases of these elements, in the same method. Most of those were relaxed by a learned potential and then loosely by DFT, which in a few left the potential's cell as it was.", "In our tests the cohesive energies of 22 transition metals missed by 0.4 eV per atom on average, and a compound carries its elements' errors in proportion.", "The states at the Fermi level are averaged over about 0.1 eV.", "A label such as La1 counts that element's sites, in the structure's order.", "The formation energy is relative to double hcp La, fcc Rh and grey Sn.", "Our list of phases has no other structure of this formula, so none was compared.", "r²SCAN puts grey tin, the reference for Sn, about 0.1 eV per atom too far below white tin, the metal (against the real difference in Mehl et al., arXiv:2010.07168). So a metal's formation energy can be about 0.1 eV too high for each Sn atom, as our fit to measured intermetallics also finds, with a wide scatter. That changes its energy above the hull only where elemental Sn is a competing phase."], "values": {"formation_energy_eV_per_atom": -0.621, "energy_above_hull_meV_per_atom": 30, "cohesive_energy_eV_per_atom": 4.27, "band_gap_eV": 0.0, "states_at_fermi_level_per_eV_per_atom": 0.44, "unenhanced_sommerfeld_coefficient_mJ_per_K2_per_mol_of_atoms": 1.04, "density_g_per_cm3": 7.36, "volume_Å3_per_atom": 27.41, "magnetic_order": "none", "formation_energy_with_spin_orbit_eV_per_atom": -0.622, "band_gap_with_spin_orbit_eV": 0.0, "states_at_fermi_level_with_spin_orbit_per_eV_per_atom": 0.45, "dimensions_of_bonding": 3, "is_polar": true, "nearest_neighbours_Å": {"Rh–Sn": 2.58, "Sn–Sn": 2.87, "La–Sn": 3.33}, "neighbours": {"La1": "10 Sn at 3.42 to 3.80 Å and 4 Rh at 3.45 Å", "La2": "10 Sn at 3.33 to 3.60 Å", "Rh": "5 Sn (1 at 2.58, 2 at 2.64 and 2 at 2.65 Å) and 4 La at 3.45 Å", "Sn1 and Sn3": "2 Rh at 2.64 to 2.65 Å, 5 Sn at 2.87 to 3.18 Å and 2 La at 3.51 to 3.55 Å", "Sn2 and Sn4": "5 Sn at 2.87 to 3.18 Å and 2 La at 3.40 to 3.41 Å", "Sn5": "1 Rh at 2.58 Å, 2 Sn at 2.88 Å and 6 La (4 at 3.42 and 2 at 3.60 Å)", "Sn6": "2 Sn at 2.88 Å (102° apart) and 6 La (4 at 3.33 and 2 at 3.80 Å)"}, "lowest_mixture_of_other_formulas": [{"formula": "La3Rh4Sn13", "space_group": "Pm-3n", "share_of_atoms": 0.468, "formation_energy_eV_per_atom": -0.616, "structure_is_from": "the Materials Project"}, {"formula": "La2Sn5", "space_group": "Cmmm", "share_of_atoms": 0.409, "formation_energy_eV_per_atom": -0.641, "structure_is_from": "the Materials Project"}, {"formula": "La2RhSn4", "space_group": "Pnma", "share_of_atoms": 0.123, "formation_energy_eV_per_atom": -0.816, "structure_is_by_analogy": true}], "energy_above_that_mixture_meV_per_atom": 30}, "structure": {"cell": {"a": 4.528, "b": 4.47, "c": 24.382}, "sites": [["La", "2a", 0, 0, 0], ["La", "2a", 0, 0, 0.3343], ["Rh", "2b", 0.5, 0, 0.5548], ["Sn", "2a", 0, 0, 0.6111], ["Sn", "2a", 0, 0, 0.7289], ["Sn", "2b", 0.5, 0, 0.1122], ["Sn", "2b", 0.5, 0, 0.2305], ["Sn", "2b", 0.5, 0, 0.449], ["Sn", "2b", 0.5, 0, 0.8746]], "relaxed_in": "r²SCAN", "before_relaxation": {"source": "a calculated one from the Alexandria database", "space_group": "Amm2", "cell": {"a": 4.553, "b": 4.479, "c": 24.323}, "sites": [["La", "2a", 0, 0, 0], ["La", "2a", 0, 0, 0.3353], ["Rh", "2b", 0.5, 0, 0.554], ["Sn", "2a", 0, 0, 0.6119], ["Sn", "2a", 0, 0, 0.7308], ["Sn", "2b", 0.5, 0, 0.1133], ["Sn", "2b", 0.5, 0, 0.2328], ["Sn", "2b", 0.5, 0, 0.4473], ["Sn", "2b", 0.5, 0, 0.8711]]}}, "notes_on_the_results": {"notes": ["No lower state came from starting with parallel spins."]}, "run_times": {"relaxation_and_ground_state": ["The learned potential PET-MAD, first guess at the structure, which DFT may not use (9 atoms): 12 s on 4 vCPUs (AMD EPYC).", "r²SCAN single point, 5 runs (9 atoms): from 21 s (160 k-points, light settings) to 41 s (432 k-points) on 4 vCPUs (AMD EPYC), summing to 2.6 min.", "r²SCAN relaxation (9 atoms, 160 k-points, 5 steps): 15 s on 16 vCPUs (AMD EPYC).", "r²SCAN single point with band energies (9 atoms, 243 k-points, bands at 182 k-points): 19 s on 16 vCPUs (AMD EPYC).", "r²SCAN single point with density of states (9 atoms, 100 k-points, 800-point k-mesh for the density of states): 14 s on 16 vCPUs (AMD EPYC).", "r²SCAN+SOC single point with density of states (9 atoms, 100 k-points, 800-point k-mesh for the density of states): 52 s on 16 vCPUs (AMD EPYC).", "Together these used 38 vCPU-minutes."]}}